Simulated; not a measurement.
{"formula": "C5H9LiO2", "space_group": "P2_1/c", "property": "band gap under pressure", "method": {"name": "r²SCAN+rVV10, from cells of slightly less and more volume with the shape and atoms relaxed, at 0 K", "program": "dft", "known_error": "In our tests of r²SCAN on nine mostly stiff crystals without moments, the gap's dE/d ln V was on average 1.0 eV from the measured one and its dE/dP 7 meV per GPa, though a soft crystal's error per GPa can be many times that."}, "notes": ["Its molecules, chains or layers are only weakly bound to one another, so the modulus, and any slope per GPa, is rough.", "The remaining notes are on the crystal's structure and ground state.", "The gap in r²SCAN+rVV10 is typically 20 to 30% too narrow, by our tests."], "caution": "Some of these results are doubtful; see the notes after them.", "values": {"gap_slope_with_pressure_meV_per_GPa": 29.5, "gap_slope_with_log_volume_eV": -0.37, "least_direct_gap_slope_with_log_volume_eV": -0.37, "hydrostatic_bulk_modulus_GPa": 12.6}, "structure": {"cell": {"a": 14.183, "b": 4.891, "c": 8.311, "beta": 96.84}, "sites": [["Li", "4e", 0.0036, 0.0998, 0.1459], ["H", "4e", 0.1488, 0.155, 0.4063], ["H", "4e", 0.214, 0.196, 0.5954], ["H", "4e", 0.2235, 0.7015, 0.3696], ["H", "4e", 0.2825, 0.7142, 0.566], ["H", "4e", 0.3143, 0.1056, 0.291], ["H", "4e", 0.3686, 0.1415, 0.4902], ["H", "4e", 0.3898, 0.6336, 0.2803], ["H", "4e", 0.4481, 0.6898, 0.4769], ["H", "4e", 0.4754, 0.6034, 0.8144], ["C", "4e", 0.1027, 0.5948, 0.0889], ["C", "4e", 0.182, 0.0401, 0.5118], ["C", "4e", 0.2563, 0.6573, 0.9621], ["C", "4e", 0.3397, 0.5106, 0.9006], ["C", "4e", 0.4178, 0.7077, 0.8657], ["O", "4e", 0.0585, 0.047, 0.6833], ["O", "4e", 0.083, 0.6587, 0.5561]], "relaxed_in": "r²SCAN+rVV10", "starting_structure": "a measured one from the Crystallography Open Database"}, "ground_state": {"method": "r²SCAN+rVV10", "program": "dft", "energy_above_hull_meV_per_atom": 51, "band_gap_eV": 5.7, "magnetic_order": "none"}, "notes_on_the_results": {"notes": ["With 2% less and more volume (steps of 0.02 in ln V), and the shape and atoms relaxed, the pressure changes by +0.27 and −0.23 GPa, which is a bulk modulus of 12.6 GPa. Each 1% of volume changes a by 0.21%, b by 0.25% and c by 0.52%, and the angles too.", "The r²SCAN+rVV10 gap changes by +7 meV when squeezed and by −8 meV when stretched, so dE/d ln V is −0.37 eV and dE/dP is 29.5 meV per GPa.", "The gap stays direct, so the least direct gap has nearly the same slope.", "A slope of under 1 eV in the volume is within the method's error, so even its sign is unsure."]}, "run_times": {"this_property": ["r²SCAN+rVV10 relaxation in a fixed cell, 9 runs (68 atoms, 80 k-points): from 18 s (1 step) to 2.5 min (4 steps) on 16 vCPUs, summing to 11 min.", "r²SCAN+rVV10 single point with band energies, 3 runs (68 atoms, 18 k-points, bands at 32 k-points): 13 to 16 s each on 16 vCPUs, summing to 44 s.", "Together these used 3.2 vCPU-hours."]}}